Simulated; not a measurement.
{"formula": "Zn5SeS4", "space_group": "I-4m2", "property": "lattice thermal conductivity", "of": {"temperature_K": 300}, "method": {"name": "the phonons' Boltzmann equation with three-phonon, four-phonon and isotope scattering, and wave-like tunnelling between branches, on forces from r²SCAN", "program": "The DFT code, phono3py 4.13 and FourPhonon 1.3, with our own scripts for the force constants", "known_error": "In our test of r²SCAN near 300 K on 44 crystals that are bonded in three dimensions, it lay typically 13% above single crystals' measured values and 50% above polycrystals', and one in ten was off by a factor of 2."}, "notes": ["Se and S are ordered here on sites with like surroundings, over which a real sample may mix them at random. The conductivity is the ordered model's. Scattering by disorder is left out, so the disordered alloy's may be several times lower, above all where it mixes unlike masses.", "The conductivity is a mean over directions, for the perfect lattice as it is at 0 K, whether or not that survives to this temperature.", "The force constants were fitted to the forces in 128 randomly displaced supercells, with Born charges found by perturbation theory with r²SCAN.", "The strongest bonds set the cubic forces' share, which says little of a loosely held atom.", "The carriers' medians are weighted by the heat that each mode carries, and that of the free path needn't be the product of the other two. These medians follow whichever modes still carry the heat, so more scattering can raise them.", "Branches are counted from the lowest at each wavevector.", "The phonons' mesh has 1,014 wavevectors, and a listed mode's share of the heat is that of all its equivalent wavevectors together. The modes nearest Γ also stand for the longer waves that the mesh misses, so their shares, and those of the lowest frequencies, depend on the mesh. The four-phonon rates are sampled at random, so the lifetime and share of a mode that is scattered mostly that way can be far off.", "Tunnelling between branches is in the conductivity, and is left out of the shares of the heat and of the medians.", "The grains' walls are taken to scatter every phonon. The values by axis within one grain have the bulk crystal's tunnelling.", "An element's sites are numbered in the order in which the structure lists them.", "Wavevectors q are in the reciprocal axes of the conventional cell.", "The remaining notes are on the crystal's structure and ground state.", "The gap in r²SCAN is typically 20 to 30% too narrow, by our tests."], "structure": {"cell": {"a": 3.851, "c": 27.201}, "sites": [["Zn", "2a", 0, 0, 0], ["Zn", "4e", 0, 0, 0.1957], ["Zn", "4e", 0, 0, 0.4022], ["Se", "2c", 0, 0.5, 0.25], ["S", "4f", 0, 0.5, 0.0489], ["S", "4f", 0, 0.5, 0.6468]], "relaxed_in": "r²SCAN", "starting_structure": "a calculated one from the Materials Project"}, "values": {"conductivity_W_per_m_K": 18, "conductivity_by_axis_W_per_m_K": {"a": 20, "b": 20, "c": 15}, "isotopically_pure_conductivity_W_per_m_K": 19, "conductivity_in_100_nm_grains_W_per_m_K": 6.6, "conductivity_by_axis_within_one_100_nm_grain_W_per_m_K": {"a": 7.7, "b": 7.7, "c": 4.4}, "frequency_below_which_heat_is_carried_in_100_nm_grains_cm-1": {"50%": 67, "90%": 135}, "percent_of_heat_by_the_lowest_three_branches_in_100_nm_grains": 48, "lattice_thermal_diffusivity_mm2_per_s": 9.7, "isochoric_heat_capacity_MJ_per_m3_K": 1.87, "heat_carriers": {"median_free_path_nm": 230, "median_speed_km_per_s": 2.7, "median_lifetime_ps": 77, "percent_of_heat_capacity_that_carries_half_the_heat": 0.6}, "frequency_below_which_heat_is_carried_cm-1": {"50%": 44, "90%": 93}, "percent_of_heat_by_frequency_cm-1": {"0 to 20": 18, "20 to 40": 24, "40 to 60": 28, "60 to 80": 15, "80 to 100": 6, "100 to 120": 2, "120 to 140": 3, "over 140": 3}, "percent_of_heat_by_branch": {"1": 27, "2": 23, "3": 24, "4": 6, "5": 5, "6": 3, "7 to 30": 13}, "modes_that_carry_the_most_heat": [{"branch": 2, "at": "q = (1/13, 0, 1/3)", "equivalent_wavevectors": 8, "frequency_cm-1": 20, "speed_km_per_s": 2.7, "lifetime_ps": 470, "percent_of_heat": 5.5}, {"branch": 3, "at": "q = (1/13, 0, 0)", "equivalent_wavevectors": 4, "frequency_cm-1": 36, "speed_km_per_s": 5.2, "lifetime_ps": 200, "percent_of_heat": 5.4}, {"branch": 3, "at": "q = (0, 0, 1/3)", "equivalent_wavevectors": 2, "frequency_cm-1": 20, "speed_km_per_s": 4.8, "lifetime_ps": 680, "percent_of_heat": 3.9}, {"branch": 1, "at": "q = (1/13, 0, 1/3)", "equivalent_wavevectors": 8, "frequency_cm-1": 19, "speed_km_per_s": 2.5, "lifetime_ps": 380, "percent_of_heat": 3.8}, {"branch": 3, "at": "q = (1/13, 0, 1/3)", "equivalent_wavevectors": 8, "frequency_cm-1": 44, "speed_km_per_s": 5.4, "lifetime_ps": 77, "percent_of_heat": 3.4}, {"branch": 1, "at": "q = (1/13, 1/13, 1/3)", "equivalent_wavevectors": 8, "frequency_cm-1": 26, "speed_km_per_s": 2.9, "lifetime_ps": 270, "percent_of_heat": 3.0}, {"branch": 3, "at": "q = (1/13, 1/13, 0)", "equivalent_wavevectors": 4, "frequency_cm-1": 45, "speed_km_per_s": 4.5, "lifetime_ps": 130, "percent_of_heat": 2.0}, {"branch": 2, "at": "q = (1/13, 0, 0)", "equivalent_wavevectors": 4, "frequency_cm-1": 23, "speed_km_per_s": 3.3, "lifetime_ps": 180, "percent_of_heat": 2.0}], "heat_capacity_weighted_anharmonic_linewidth_percent_of_frequency": 1.6, "cubic_forces_at_classical_thermal_displacements_percent_of_harmonic": 20, "four_phonon_percent_of_heat_carrying_phonons_scattering": 15, "tunnelling_percent_of_conductivity": 1}, "ground_state": {"method": "r²SCAN", "program": "dft", "energy_above_hull_meV_per_atom": 6, "magnetic_order": "none"}, "notes_on_the_results": {"notes": ["The conductivity would be 19% higher without four-phonon scattering, and 1% lower in the relaxation-time approximation.", "Our own correction for the longest sound waves, which phono3py's mesh samples poorly, gives 13% of the conductivity.", "By the fitted force constants, the lowest optical mode at Γ is 62 cm⁻¹, moving the atoms mostly perpendicular to c, with 64% of its kinetic energy on Zn (35% on Zn2 and 20% on Zn3), 24% on Se and 12% on S; and the lowest mode of the waves that double the cell, at the zone-boundary point q = (0, 0, 1), is 37 cm⁻¹, moving the atoms mostly perpendicular to c, with 58% of its kinetic energy on Zn (34% on Zn2 and 18% on Zn3), 28% on Se and 14% on S (11% on S2). Under 40 cm⁻¹ the fit can be off by tens of cm⁻¹, and can hide a weak instability.", "A separate calculation of its harmonic spectrum, by frozen waves, found no imaginary mode at its own wavevectors."]}, "run_times": {"this_property": ["Drawing of randomly displaced supercells: 2 s on 4 vCPUs (AMD EPYC).", "r²SCAN single point, 102 runs: from 7 s (40 atoms, 12 k-points) to 36 s (40 atoms, 18 k-points) on 16 vCPUs (AMD EPYC), summing to 24 min.", "r²SCAN single point, 30 runs: from 19 s (30 atoms, 12 k-points) to 36 s (50 atoms, 5 k-points) on 4 vCPUs (AMD EPYC), summing to 12 min.", "r²SCAN DFPT permittivity and Born charges with their ground state (10 atoms, 81 k-points, further k-points of its own for the field's response): 19 s on 16 vCPUs (AMD EPYC).", "phono3py and FourPhonon, phonon Boltzmann transport with three-phonon scattering and randomly sampled four-phonon processes, after a fit of force constants to given forces (10 atoms, 1,014 three-phonon q-points): 6.1 min on 16 vCPUs (AMD EPYC).", "Together these used 9.0 vCPU-hours."]}}